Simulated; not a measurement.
{"formula": "FeCr2S4", "space_group": "Fd-3m", "property": "sound speeds, the Debye temperature, and rough estimates of the thermal conductivity", "method": {"name": "Christoffel's equation for sound, starting from the crystal as relaxed in LDA", "program": "dft", "run_in": "LDA", "by_quantity": ["Debye temperature, longitudinal speed of sound, transverse speed of sound: LDA, from the elastic constants"], "in_general": "The elastic constants, from strained cells in the ground state's own method, give the speeds and the Debye temperature. Cahill's model gives the conductivity of a glass, and Slack's formula a rough one for the crystal, with no scattering calculated and the anharmonicity guessed from Poisson's ratio. In our test on 51 measured crystals, with r²SCAN's elastic constants, Slack's was typically off by a factor of 2.6, either way. The ground state's own program gives the stresses. Our own scripts fit the elastic constants to them, and apply the published formulas.", "caveats": ["The ground state's runs didn't search the filling of the open d or f shell, so a state of lower energy, perhaps with a gap, may have been missed."]}, "structure": {"origin_choice": 2, "cell": {"a": 9.509}, "sites": [["Fe", "8a", 0.125, 0.125, 0.125], ["Cr", "16d", 0.5, 0.5, 0.5], ["S", "32e", 0.2557, 0.2557, 0.2557]], "relaxed_in": "LDA", "starting_structure": "a measured one from the Crystallography Open Database"}, "values": {"longitudinal_sound_speed_of_a_polycrystal_in_km/s": 5.67, "shear_sound_speed_of_a_polycrystal_in_km/s": 3.01, "Debye_mean_of_the_sound_speeds_in_km/s": 3.36, "highest_sound_speed_in_any_direction_in_km/s": 5.76, "lowest_sound_speed_in_any_direction_in_km/s": 2.94, "acoustic_impedance_of_a_polycrystal_in_MRayl": 25.2, "Debye_temperature_from_the_elastic_constants_in_K": 403, "least_lattice_thermal_conductivity_at_300_K_by_Cahill's_model_in_W/(m_K)": 0.93, "lattice_thermal_conductivity_at_300_K_by_Slack's_formula_in_W/(m_K)": null}, "notes_on_the_results": {"notes": ["Sound, from the elastic constants by the DFT code's LDA: in a polycrystal 5.67 km/s lengthwise and 3.01 in shear, from a bulk modulus of 89.3 GPa, a shear modulus of 40.4 GPa and a density of 4.45 g/cm³. Its acoustic impedance is 25.2 MRayl.", "The three waves' speeds in km/s are 5.76, 2.94 and 2.94 along a. Over all directions they range from 2.94 to 5.76.", "Debye temperature: 403 K, from a mean speed of 3.36 km/s, which is over the single crystal's directions and weights the slowest waves most.", "Cahill's model gives 0.93 W/(m K) at 300 K for the conductivity that its lattice would have as a glass, which is roughly the least that it could have.", "In LDA it is a metal, whose electrons carry and scatter heat, so Slack's estimate is left out."]}, "run_times": {"this_calculation": ["LDA relaxation in a fixed cell for the elastic constants, 3 runs (14 atoms, 10×10×10 k-mesh, spin-polarised): from 27 s (3 steps) to 1.8 min (5 steps) on 16 vCPUs (AMD EPYC), summing to 3.6 min."]}}